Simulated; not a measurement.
{"subject": "A step of wet etching: the Ga–Sb bond of Ga(OH)₂(H₂O)–SbH₂, attacked in water by OH⁻, with 3 further water molecules", "context": "The cluster is a free molecule that stands for one site of GaSb, with no lattice to hold it. A metal starts with at most four neighbours here, fewer than it has in many solids, and so may react far more easily than its film. Its levels include its uptake of water, which is taken to be fast, so they aren't like for like with a nonmetal's. It can take up only the case's own few waters, which it shares with any second metal, so it may still have too few. The etchant is met in TMAH, KOH and ammonia baths. Clusters and etchants are crossed systematically, so this needn't be a workable etch, and one step's rate isn't a film's etch rate.", "cluster_smiles": "[OH][Ga:1]([OH])(<-[OH2])[SbH2:2]", "etchant_smiles": "[OH-:3]", "numbered_atoms": "1 is the centre, 2 leaves it, and 3 or an atom like it attacks. Protons on N, O, S and halogens are free to move, so the names are of the starting forms.", "total_charge": -1, "method": {"search": "A learned potential (OrbMol-v2), with a correction for the solvent that we fitted to DFT, searched at random for the complexes, intermediates and saddles, with protons passing directly or by way of the other molecules. It kept only paths on which the named etchant breaks the named bond, though a water may bind the centre too, and which leave the cluster's other bonds whole. So an attack by another of the molecules, on another bond or on a capping group may be faster. Most of that search ran on a quicker network that we taught to copy the potential, which then refined the lowest. A second search tried more of the waters on each metal, and other ways of sharing them and their protons, at the minima and saddles of the likelier paths, and a third did so again at those that then seemed to decide the barrier. DFT converged those that seemed clearly lower, and ωB97M-V chose among them. B3LYP-D4 binds each of a metal's ligands about 10 kJ/mol more weakly than ωB97M-V. That, and its liking for H₃O⁺, were then allowed for in choosing those forms, the paths and the side wells. All structures are closed shells, so no path by way of radicals, or of the solid's own electrons and holes, was searched.", "structures_and_vibrations": "B3LYP-D4 in PySCF, in a C-PCM continuum of water with SMD's radii (but at least 2 Å for metals), then converged the lowest candidates, followed each saddle downhill to both its ends by relaxations in short steps, and gave the vibrations, by differences of its forces. Its basis is def2-SVP on H to F, and def2-TZVP on heavier atoms without the main groups' f functions, with diffuse functions on N, chalcogens and halogens. Every structure, vibration and energy here is from DFT or beyond. ", "energies": "Final energies are single points by PySCF, in the def2-TZVPD basis with density fitting, in SMD's continuum of water at 25 °C, with SMD18's radii for Br and I and at least 2 Å for each metal. Elements past Kr have def2's scalar-relativistic core potentials, and there is no other relativity, no spin–orbit coupling and no counterpoise correction. The second continuum is C-PCM, with 1.2 times the van der Waals radii (1.32 Å for H, and at least 2.4 Å for metals) and no surface tensions. The values in a vacuum are on the same structures. There most ions with two or more negative charges don't bind their last electrons, which only the basis holds in. CCSD(T) is a composite estimate of its basis limit in a vacuum, with ωB97M-V's solvation energy added: Hartree–Fock in quadruple zeta, MP2's correlation extrapolated from triple and quadruple zeta (both by PySCF), and Psi4's DLPNO-CCSD(T) less its local MP2 in triple zeta, with its normal cut-offs, but for a tight one on pairs and looser ones on triples. The bases are jun-cc-pV(n+d)Z for H, B to F and Al to Cl, cc-pwCVnZ for the d block, and aug-cc-pwCVnZ less its highest diffuse shell for the heavier p block, with core potentials from Cu on. The d block's outer cores and the heavier p block's d shells are correlated, and other cores are frozen. On 14 small reactions of ours, the local approximation was 0.014 eV (0.6% of their mean size) from canonical CCSD(T) on average, and at most 0.04 eV (3%), and bound every complex a little too weakly.", "charges_and_bond_orders": "Charges, Wiberg's bond orders (both in intrinsic atomic orbitals) and frontier levels are ωB97M-V's in SMD. Atoms are numbered by their lines in that point's own structure, and angles are in degrees.", "free_energies": "A free energy adds to each method's energy the zero-point and thermal terms of a rigid rotor and harmonic oscillator, with Grimme's free-rotor entropy for soft modes, at 1 mol/L. Each state is the lowest arrangement that was found for it, with no symmetry number or entropy of conformers, so values are for one bond. Changes of conformer and of hydrogen bonds, the moves of protons away from an intermediate's centre or within the reactants' and products' complexes, and a metal's uptake of water are all taken to be fast.", "barriers_and_rates": "The barrier is the largest rise in free energy along the path, from the separate reactants, their complex, or any intermediate that is reached before that rise's top. B3LYP-D4, with estimated thermal terms, judges which minima off the path are so reached. But where such a minimum seemed deep enough to raise the barrier, and its way in lay within about 30 kJ/mol of that top, ωB97M-V at 25 °C settles it for all methods. Every method's barrier is along the path that is lowest by ωB97M-V, which needn't be its own lowest. Rates are Eyring's, with no tunnelling or recrossing. The continuum is that of pure water at 25 °C at every temperature, which is a rough stand-in for a hot or concentrated bath, and its own entropy is counted in the energy. Bringing molecules together costs a gas's entropy here, so a barrier from the separate reactants probably grows too fast with temperature, by roughly 15 kJ/mol in 100 K, and these rates give no reliable activation energy."}, "known_errors": "These calculations missed their check against measurements, in every method. On 31 measured rates of molecules in water, ωB97M-V's barriers are 13 kJ/mol (17%) off on average, which is over a hundredfold in rate. It orders 49 of 53 clearly different pairs of molecules' rates rightly, but its differences are about as far off as the measured ones are large. Against 19 etch rates of Si, Ge and their compounds, each taken as one site's barrier, it's 27 kJ/mol (30%) off, and orders only 16 of 21 clear pairs rightly, so it doesn't predict selectivities. Its 22 activation energies are 30 kJ/mol (51%) too low on average. No molecule tested an oxidation, fluoride's attack on Si, or any bond of Si or Ge but Si–O, and nothing tested HfO₂, ZrO₂, a low-k film or any III–V compound but AlN. For metals, ωB97M-V's barriers are 15 kJ/mol (29%) too low on average for eight exchanges on dissolved Al and Ga. Against nine etch rates of metals' oxides they are 44 (54%) too low, and order only 8 of 14 clear pairs rightly. Water's own path also runs in such a bath, so a barrier above water's doesn't mean that this etchant slows the step. In our own tests, three new searches in place of the one, with an earlier and less thorough way of following them up, moved 102 barriers by 4 kJ/mol (6%) on average, 13 of them by over 10, and by at most 26. Converging and vibrating the structures again in a triple-zeta basis on every atom moved 21 smaller cases' barriers by 1.2 kJ/mol (1.4%) on average, and by at most 4. The forces leave out the grid's response. Adding it, on a finer grid, moved 34 structures' free energies by 0.3 kJ/mol on average (0.4% of a typical barrier), and by at most 3.", "separate_reactants": {"about": "The zero of every level is the cluster alone at 1 mol/L, and the etchant together with its waters at 1 mol/L, each in the continuum. Its metal has taken up no more water there, so the other levels include any that it then binds.", "cluster": {"centre": "Ga2", "centre's_charge": 1.0, "centre's_neighbours": [{"atoms": "Ga2–Sb5", "group": "SbH₂, which leaves", "length_ang": 2.626, "bond_order": 0.97, "charge": 0.12}, {"atoms": "Ga2–O1", "group": "OH", "length_ang": 1.858, "bond_order": 0.68, "charge": -0.94, "hydrogen_bonds_accepted": 0, "angle_from_the_leaving_atom": 124}, {"atoms": "Ga2–O3", "group": "OH₂", "length_ang": 2.106, "bond_order": 0.33, "charge": -0.68, "hydrogen_bonds_accepted": 0, "angle_from_the_leaving_atom": 106}, {"atoms": "Ga2–O4", "group": "OH", "length_ang": 1.86, "bond_order": 0.68, "charge": -0.95, "hydrogen_bonds_accepted": 0, "angle_from_the_leaving_atom": 123}], "highest_filled_eV": -8.536, "lowest_empty_eV": 0.557}, "etchant_with_its_waters": {"molecules": "OH⁻ + 3 H₂O", "highest_filled_eV": -9.85}}, "mechanism": "hydrolysis, in which the metal's uptake of water isn't counted as a step of its own", "lowest_path_found": [{"point": "the reactants' complex", "molecules": "GaSbH₅O₃⁻ + 4 H₂O", "free_energy_at_25_C_kJ_per_mol": {"ωB97M-V": -47.8, "PBE0-D3(BJ)": -49.2, "r²SCAN-D4": -53.7, "LC-ωPBE-D3(BJ)": -43.8, "ωB97M-V in C-PCM": -69.5}, "energy_without_thermal_terms_by_ωB97M-V_kJ_per_mol": -129.0, "centre": "Ga2", "centre's_charge": 0.97, "centre's_neighbours": [{"atoms": "Ga2–Sb5", "group": "SbH₂, which leaves", "length_ang": 2.644, "bond_order": 0.94, "charge": 0.07}, {"atoms": "Ga2–O1", "group": "OH", "length_ang": 1.916, "bond_order": 0.56, "charge": -0.86, "hydrogen_bonds_accepted": 2, "angle_from_the_leaving_atom": 113}, {"atoms": "Ga2–O3", "group": "OH", "length_ang": 1.891, "bond_order": 0.61, "charge": -0.91, "hydrogen_bonds_accepted": 1, "angle_from_the_leaving_atom": 116}, {"atoms": "Ga2–O4", "group": "OH", "length_ang": 1.891, "bond_order": 0.61, "charge": -0.9, "hydrogen_bonds_accepted": 1, "angle_from_the_leaving_atom": 116}], "imaginary_modes_counted_as_real_per_cm": ["17i"]}, {"point": "saddle 1", "what": "Between the two ends of its descents, Ga2–O8 forms and Ga2–Sb5 breaks.", "unstable_mode_per_cm": "79i", "that_mode_mostly_changes": ["Ga2–Sb5"], "free_energy_at_25_C_kJ_per_mol": {"ωB97M-V": 27.8, "PBE0-D3(BJ)": 26.2, "r²SCAN-D4": 21.5, "LC-ωPBE-D3(BJ)": 34.9, "ωB97M-V in C-PCM": 2.2}, "energy_without_thermal_terms_by_ωB97M-V_kJ_per_mol": -52.2, "centre": "Ga2", "centre's_charge": 1.24, "centre's_neighbours": [{"atoms": "Ga2–Sb5", "group": "SbH₂, which leaves", "length_ang": 3.448, "bond_order": 0.3, "charge": -0.44}, {"atoms": "Ga2–O1", "group": "OH", "length_ang": 1.867, "bond_order": 0.62, "charge": -0.89, "hydrogen_bonds_accepted": 1, "angle_from_the_leaving_atom": 81}, {"atoms": "Ga2–O3", "group": "OH", "length_ang": 1.852, "bond_order": 0.69, "charge": -0.94, "hydrogen_bonds_accepted": 0, "angle_from_the_leaving_atom": 82}, {"atoms": "Ga2–O4", "group": "OH", "length_ang": 1.885, "bond_order": 0.6, "charge": -0.9, "hydrogen_bonds_accepted": 1, "angle_from_the_leaving_atom": 174}, {"atoms": "Ga2–O8", "group": "OH₂", "length_ang": 1.996, "bond_order": 0.4, "charge": -0.71, "hydrogen_bonds_accepted": 0, "angle_from_the_leaving_atom": 78}]}, {"point": "intermediate 1", "what": "an intermediate with the bond broken, and no new group other than water on the metal", "molecules": "GaH₅O₄ + SbH₂⁻ + 3 H₂O", "free_energy_at_25_C_kJ_per_mol": {"ωB97M-V": 14.4, "PBE0-D3(BJ)": 13.1, "r²SCAN-D4": 7.7, "LC-ωPBE-D3(BJ)": 17.8, "ωB97M-V in C-PCM": -8.9}, "energy_without_thermal_terms_by_ωB97M-V_kJ_per_mol": -63.2, "centre": "Ga2", "centre's_charge": 1.37, "centre's_neighbours": [{"atoms": "Ga2–Sb5", "group": "SbH₂, which leaves", "length_ang": 4.298, "bond_order": 0.04, "charge": -0.52}, {"atoms": "Ga2–O1", "group": "OH₂", "length_ang": 1.958, "bond_order": 0.43, "charge": -0.72, "hydrogen_bonds_accepted": 0, "angle_from_the_leaving_atom": 52}, {"atoms": "Ga2–O3", "group": "OH", "length_ang": 1.854, "bond_order": 0.64, "charge": -0.9, "hydrogen_bonds_accepted": 1, "angle_from_the_leaving_atom": 83}, {"atoms": "Ga2–O4", "group": "OH", "length_ang": 1.837, "bond_order": 0.71, "charge": -0.94, "hydrogen_bonds_accepted": 0, "angle_from_the_leaving_atom": 78}, {"atoms": "Ga2–O8", "group": "OH", "length_ang": 1.849, "bond_order": 0.66, "charge": -0.89, "hydrogen_bonds_accepted": 1, "angle_from_the_leaving_atom": 157}]}, {"point": "saddle 2", "what": "Between the two ends of its descents, H10 moves from O1 to Sb5.", "unstable_mode_per_cm": "1286i", "that_mode_mostly_changes": ["O1–H10", "Sb5–H10"], "free_energy_at_25_C_kJ_per_mol": {"ωB97M-V": 28.2, "PBE0-D3(BJ)": 23.6, "r²SCAN-D4": 10.6, "LC-ωPBE-D3(BJ)": 28.9, "ωB97M-V in C-PCM": 5.4}, "energy_without_thermal_terms_by_ωB97M-V_kJ_per_mol": -35.7, "centre": "Ga2", "centre's_charge": 1.35, "centre's_neighbours": [{"atoms": "Ga2–Sb5", "group": "SbH₃, which leaves", "length_ang": 4.208, "bond_order": 0, "charge": -0.17}, {"atoms": "Ga2–O1", "group": "OH", "length_ang": 1.902, "bond_order": 0.52, "charge": -0.82, "hydrogen_bonds_accepted": 1, "angle_from_the_leaving_atom": 48}, {"atoms": "Ga2–O3", "group": "OH", "length_ang": 1.866, "bond_order": 0.62, "charge": -0.9, "hydrogen_bonds_accepted": 1, "angle_from_the_leaving_atom": 85}, {"atoms": "Ga2–O4", "group": "OH", "length_ang": 1.848, "bond_order": 0.69, "charge": -0.94, "hydrogen_bonds_accepted": 0, "angle_from_the_leaving_atom": 81}, {"atoms": "Ga2–O8", "group": "OH", "length_ang": 1.861, "bond_order": 0.64, "charge": -0.9, "hydrogen_bonds_accepted": 1, "angle_from_the_leaving_atom": 158}], "other_changing_bonds": [{"atoms": "O1–H10", "length_ang": 1.304, "bond_order": 0.34}, {"atoms": "Sb5–H10", "length_ang": 1.972, "bond_order": 0.6}]}, {"point": "the products' complex", "molecules": "GaH₄O₄⁻ + SbH₃ + 3 H₂O", "free_energy_at_25_C_kJ_per_mol": {"ωB97M-V": -45.7, "PBE0-D3(BJ)": -34.5, "r²SCAN-D4": -45.6, "LC-ωPBE-D3(BJ)": -44.0, "ωB97M-V in C-PCM": -49.9}, "energy_without_thermal_terms_by_ωB97M-V_kJ_per_mol": -108.5, "centre": "Ga2", "centre's_charge": 1.32, "centre's_neighbours": [{"atoms": "Ga2–Sb5", "group": "SbH₃, which leaves", "length_ang": 4.271, "bond_order": 0, "charge": 0.37}, {"atoms": "Ga2–O1", "group": "OH", "length_ang": 1.874, "bond_order": 0.61, "charge": -0.91, "hydrogen_bonds_accepted": 1}, {"atoms": "Ga2–O3", "group": "OH", "length_ang": 1.864, "bond_order": 0.63, "charge": -0.89, "hydrogen_bonds_accepted": 1}, {"atoms": "Ga2–O4", "group": "OH", "length_ang": 1.871, "bond_order": 0.61, "charge": -0.91, "hydrogen_bonds_accepted": 1}, {"atoms": "Ga2–O8", "group": "OH", "length_ang": 1.862, "bond_order": 0.66, "charge": -0.95, "hydrogen_bonds_accepted": 0}], "imaginary_modes_counted_as_real_per_cm": ["44i"]}], "barrier": {"at_25_C_kJ_per_mol": {"ωB97M-V": 76.0, "PBE0-D3(BJ)": 75.5, "r²SCAN-D4": 75.3, "LC-ωPBE-D3(BJ)": 78.7, "ωB97M-V in C-PCM": 74.9}, "range_over_the_methods_kJ_per_mol": 3.8, "that_range_as_percent_of_ωB97M-V's_barrier": 5, "by_ωB97M-V_it_runs": "from the reactants' complex to saddle 2", "its_parts_by_ωB97M-V_kJ_per_mol": {"energy_in_a_vacuum": 72.0, "the_continuum": 21.3, "zero_point_energy": -17.8, "thermal_enthalpy": -0.7, "minus_T_times_entropy": 1.1}, "the_same_rise_by_the_structures'_B3LYP-D4_kJ_per_mol": 84.5}, "rates": [{"celsius": 25, "barrier_by_ωB97M-V_kJ_per_mol": 76.0, "log10_of_the_rate_per_second_with_1_mol_per_L_of_etchant": {"ωB97M-V": -0.5, "PBE0-D3(BJ)": -0.4, "r²SCAN-D4": -0.4, "LC-ωPBE-D3(BJ)": -1.0, "ωB97M-V in C-PCM": -0.3}}, {"celsius": 80, "barrier_by_ωB97M-V_kJ_per_mol": 76.1, "log10_of_the_rate_per_second_with_1_mol_per_L_of_etchant": {"ωB97M-V": 1.6, "PBE0-D3(BJ)": 1.6, "r²SCAN-D4": 1.6, "LC-ωPBE-D3(BJ)": 1.1, "ωB97M-V in C-PCM": 1.8}}], "net_reaction": {"about": "That bond's reaction with the neutral reagent, between separate molecules in the continuum with no explicit water, each at 1 mol/L but for water, which is pure. Against eight measured equilibria, ωB97M-V's net reactions are 28 kJ/mol (109%) too favourable for the four in which HF replaces a borate's OH, and 6 (47%) off on average for the rest.", "smiles": "O + [OH][Ga]([OH])(<-[OH2])[SbH2] >> [OH][Ga]([OH])([OH])<-[OH2] + [SbH3]", "free_energy_at_25_C_kJ_per_mol": {"ωB97M-V": -0.1, "PBE0-D3(BJ)": 10.8, "r²SCAN-D4": 0.5, "LC-ωPBE-D3(BJ)": -0.6, "CCSD(T)": 2.2, "ωB97M-V in C-PCM": -0.3}, "energy_without_thermal_terms_by_ωB97M-V_kJ_per_mol": 21.6}, "starts_in_the_search": 10300, "series": ["Ga(OH)₂(H₂O) bound to an element of group V, in which what changes is the group that leaves", "M(OH)₂(H₂O)–SbH₂, in which what changes is the element M", "Ga(OH)₂(H₂O)–SbH₂ with each etchant"], "structures_ang": {"the separate cluster": ["O 2.271 0.459 0.178", "Ga 0.428 0.553 -0.038", "O 0.137 -1.399 -0.771", "O 0.292 1.519 -1.622", "Sb -1.274 0.820 1.944", "H 2.508 0.065 1.030", "H 0.437 -1.525 -1.690", "H -0.796 -1.676 -0.758", "H -0.625 1.777 -1.798", "H -0.851 -0.734 2.546", "H -2.528 0.141 0.980"], "the reactants' complex": ["O 0.698 1.060 -0.095", "Ga 1.343 -0.741 -0.006", "O 0.541 -1.491 1.534", "O 0.358 -1.705 -1.301", "Sb 3.976 -0.922 -0.158", "O -1.375 1.760 -1.656", "O -2.131 -1.007 1.485", "O -2.220 -0.898 -1.318", "O -1.159 1.636 1.868", "H 1.440 1.678 -0.166", "H 0.926 -1.121 2.342", "H -0.581 1.537 -1.093", "H 0.756 -1.625 -2.180", "H 4.176 0.305 1.034", "H 4.038 0.250 -1.418", "H -1.880 2.396 -1.129", "H -1.166 -1.238 1.550", "H -2.285 -0.971 0.513", "H -1.289 -1.250 -1.358", "H -2.089 0.063 -1.479", "H -0.438 1.505 1.206", "H -1.637 0.779 1.825"], "saddle 1": ["O -1.869 -0.201 -0.327", "Ga -0.586 -0.724 0.924", "O -0.730 -2.041 2.219", "O -0.530 0.845 1.966", "Sb -0.444 -3.453 -1.179", "O 0.876 2.977 1.248", "O -0.942 1.573 -2.133", "O 1.269 -0.600 0.198", "O 1.556 1.642 -1.030", "H -2.037 -0.981 -0.883", "H -0.686 -2.902 1.773", "H 0.314 2.199 1.540", "H -0.287 0.640 2.881", "H -0.009 -4.495 0.134", "H 1.229 -3.064 -1.430", "H 0.251 3.705 1.110", "H -1.310 0.914 -1.479", "H -0.998 1.132 -2.993", "H 1.408 -1.345 -0.423", "H 1.434 0.273 -0.323", "H 0.703 1.663 -1.535", "H 1.385 2.241 -0.258"], "intermediate 1": ["O 1.374 0.252 0.504", "Ga 0.022 -1.013 1.143", "O -1.312 -1.091 -0.141", "O 0.907 -2.579 1.517", "Sb 2.593 -1.410 -2.278", "O 0.091 2.381 -0.275", "O -1.666 2.222 1.834", "O -0.723 -0.191 2.621", "O -0.885 0.634 -2.179", "H 1.828 -0.135 -0.321", "H -1.371 -1.978 -0.527", "H 1.397 -2.879 0.736", "H -2.593 2.096 1.583", "H 1.477 -0.647 -3.367", "H 1.420 -2.636 -1.932", "H -0.604 2.400 0.430", "H 0.948 1.132 0.212", "H -1.363 1.332 2.164", "H -0.081 -0.067 3.337", "H -0.326 1.900 -1.031", "H -1.075 -0.024 -1.456", "H -0.058 0.301 -2.574"], "saddle 2": ["O 1.410 0.189 0.488", "Ga 0.047 -0.963 1.148", "O -1.328 -1.061 -0.109", "O 0.827 -2.592 1.542", "Sb 2.627 -1.302 -2.159", "O 0.040 2.440 -0.346", "O -1.657 2.217 1.843", "O -0.731 -0.190 2.652", "O -0.931 0.588 -2.188", "H 1.919 -0.351 -0.584", "H -1.464 -1.973 -0.407", "H 1.355 -2.903 0.791", "H -2.588 2.093 1.607", "H 1.614 -0.470 -3.288", "H 1.463 -2.570 -2.018", "H -0.617 2.413 0.390", "H 1.019 1.054 0.195", "H -1.356 1.330 2.182", "H -0.088 -0.055 3.364", "H -0.362 1.896 -1.063", "H -1.097 -0.063 -1.450", "H -0.103 0.274 -2.591"], "the products' complex": ["O 1.074 -0.235 -1.372", "Ga 0.344 -1.128 0.105", "O -1.235 -1.960 -0.435", "O -0.246 0.054 1.430", "Sb 3.740 1.121 1.387", "O -0.426 1.997 -1.919", "O -2.117 1.683 0.320", "O 1.517 -2.411 0.772", "O -3.427 -0.489 -0.849", "H 2.467 1.892 0.531", "H -1.084 -2.609 -1.138", "H 0.512 0.507 1.831", "H -2.697 0.992 -0.073", "H 3.693 -0.235 0.331", "H 2.626 0.380 2.465", "H -1.055 1.985 -1.163", "H 1.965 0.077 -1.153", "H -1.422 1.150 0.788", "H 2.390 -2.014 0.909", "H 0.140 1.201 -1.753", "H -2.629 -1.074 -0.706", "H -4.128 -0.883 -0.309"]}, "run_times": ["search by a learned potential (OrbMol-v2) plus a model of solvation, 6 runs (11 to 22 atoms): 111 to 1,085 s each on 16 vCPUs (AMD EPYC, Intel Xeon).", "convergence of saddles, with the descents to their ends, by B3LYP-D4 in C-PCM water, in PySCF, 2 runs (22 atoms): 564 to 566 s each on 8 vCPUs (AMD EPYC, Intel Xeon).", "relaxation of the lowest candidates by B3LYP-D4 in C-PCM water, in PySCF, 4 runs (22 atoms): 35 to 530 s each on 8 vCPUs (AMD EPYC).", "vibrations by B3LYP-D4 in C-PCM water, in PySCF, 5 runs (22 atoms): 525 to 739 s each on 16 vCPUs (AMD EPYC, Intel Xeon).", "def2-TZVPD single points in PySCF, in four functionals in SMD water, and in ωB97M-V also in C-PCM and a vacuum, 10 runs (3 to 22 atoms): 18 to 817 s each on 4 vCPUs (AMD EPYC, Intel Xeon).", "relaxation of the lowest candidates by B3LYP-D4 in C-PCM water, in PySCF, 5 runs (3 to 11 atoms): 12 to 191 s each on 4 vCPUs (AMD EPYC).", "vibrations by B3LYP-D4 in C-PCM water, in PySCF, 5 runs (3 to 11 atoms): 7 to 297 s each on 4 vCPUs (AMD EPYC).", "search by a learned potential (OrbMol-v2) plus a model of solvation, 3 runs (3 to 10 atoms): 10 to 220 s each on 4 vCPUs (AMD EPYC)."]}